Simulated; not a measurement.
{"material": "amorphous SiO₂/largely crystalline HfO₂ with an oxide layer of Mg, at 10.9×10¹⁴ cations/cm²", "family": "thinner and thicker dipole layers between amorphous silica and largely crystalline hafnia", "design": {"dopant": "Mg", "codopant": null, "share": 50, "cations": 12}, "added_cations_1e14_per_cm2": {"Mg": 10.88}, "method": "Learned potentials made this structure. NEP89 quenched the two films, and PET-MAD relaxed them, and then, with every mass set to 25 u, melted the middle of the stack at 5000 K, held it at 3200 K for 4.5 ps, cooled it to 1400 K in 9 ps and then to 100 K, and relaxed it. r²SCAN at 500 eV (PAW, Γ point, dipole correction) then relaxed it for up to 12 steps, towards 0.12 eV/Å. Atoms tagged 0 stayed where the potentials put them, and those tagged 2 moved as one body. The undoped stacks' and crystalline oxides' values were calculated beforehand in the DFT code, with the same PAW files. A threshold shift is the vacuum step of a blank, which is the same stack with a layer of HfO₂, less this stack's. The blank's layer has as many cations as this one. What HSE06 adds to the blank is taken from a blank with eight. No cell was tested for whether bonds still join the silica to the hafnia.", "check_against_measurements": "At this dose the method failed its check. With La, Al and Y, mean shifts from the blank were 0.37 V off, where predicting no shift gives 0.29, though the three came out in the measured order. From the stack with no layer, which wasn't the check's zero, they were 0.20 V off. The measured values were interpolated or scaled from other doses, and the other elements and quantities are unchecked at this one. Measured with Mg alone, in other stacks: −0.2 V (Ritzenthaler et al., ICICDT 2015) and −0.5 V (Sato et al., VLSI Symposium 2008), both at unknown doses.", "limits": "There is no silicon channel, gate metal or fixed charge, and the layer was put at the interface by hand. The potentials have no explicit long-range electrostatics. PET-MAD's energies favour large dipoles more than r²SCAN's do, so it probably exaggerates differences between layers. The slab's free faces can set its gap. The melt's height is fixed by an assumed volume for each oxide, which the added thickness mostly repeats.", "note": "This is one small glass. Its step scatters from glass to glass by 0.6 to 1.2 V, depending on the layer, so only the mean of many is a prediction. A state's shares are as the DFT code divides it among the atoms, and another division would give other shares.", "zero_of_the_shifts": "The blank only adds HfO₂ to HfO₂, which should shift nothing, yet its vacuum step lies 0.41 ± 0.05 V from that of the stack with no layer, for an unknown cause. So the zero of these shifts is unsure by about that much, and those from the blank were mostly more negative than the measured ones.", "threshold_shift_of_all_cells_V": {"mean": -0.498, "standard_error": 0.091, "cells": 128, "mean_from_the_stack_with_no_layer": -0.088}, "r2SCAN": {"vacuum_step_hafnia_less_silica_eV": -1.146, "slab_gap_eV": 4.103, "highest_filled_state_shares": {"O": 0.95, "Si": 0.01, "Hf": 0.02, "Mg": 0.02}, "lowest_empty_state_shares": {"O": 0.4, "Si": 0.0, "Hf": 0.6, "Mg": 0.0}, "threshold_shift_V": -0.61, "largest_force_left_eV_per_angstrom": 0.529, "dopants": {"Mg": {"effective_coordination_number": 3.98, "oxygen_bond_angstrom": 2.012, "share_of_its_oxygens_on_Si": 0.66, "share_of_its_oxygens_on_Hf": 0.54}}, "Si_O_Si_bridges": 38, "oxygens_on_one_Si": 21, "O_O_bonds": 0}, "structure_from_the_learned_potentials": {"cell_angstrom": [10.5, 10.5, 29.0], "elements": "O O O O O O O O O Si O O Si Si O Si Si Si O O O O O O O Si O O O O O Si O O O O O O O O O O Si Si Si O Si O O O Si O O O Si Si O O Si Si Si O Si O Si Si O O Si O Si Si O Hf O O Hf Hf Hf O O Hf Hf O O O O Hf O O O O Hf Hf Hf Hf Hf O O O O Hf Hf O O O Hf O Hf O O O Hf Hf O O Hf O O Hf O Hf O O O Hf Hf O O O O O O Hf O O O O O O O O O O O O O Mg Mg Mg Mg O Mg O Mg O Mg Mg O Mg O O O O Mg Mg Mg O", "tags": "011011101101010001010010001001110010000111001101111111010001000001001111211122121221111211221111112221122222122211212222221212211111221222121111111111111111111111111111", "positions_angstrom": [[2.528, 2.356, 7.866], [2.723, 8.18, 10.893], [9.076, 6.947, 11.843], [9.384, 2.866, 5.593], [0.495, 1.591, 12.752], [10.259, 1.556, 15.502], [1.292, 8.705, 13.1], [5.701, 1.542, 8.251], [4.756, 1.788, 10.625], [1.502, 7.582, 10.02], [9.777, 0.232, 5.863], [1.004, 6.195, 10.724], [1.121, 2.605, 8.64], [0.909, 1.128, 11.26], [4.651, 5.591, 5.323], [5.046, 5.304, 8.478], [5.757, 1.38, 6.638], [9.513, 9.608, 9.922], [10.267, 6.33, 7.679], [6.521, 10.374, 12.956], [6.161, 8.542, 7.981], [0.676, 4.146, 8.483], [3.845, 9.412, 12.974], [8.3, 8.687, 6.311], [2.06, 7.514, 8.464], [2.782, 2.344, 6.247], [7.634, 8.574, 16.573], [6.246, 7.569, 5.538], [6.214, 5.723, 7.446], [0.207, 8.524, 10.146], [8.094, 9.522, 10.592], [10.048, 5.75, 11.3], [2.756, 3.814, 5.559], [6.211, 10.37, 6.164], [7.311, 2.305, 10.332], [10.495, 1.789, 7.798], [9.468, 9.701, 8.317], [2.093, 6.323, 6.154], [4.251, 1.66, 6.025], [5.221, 9.089, 10.385], [1.334, 2.287, 10.211], [6.992, 7.112, 10.276], [6.706, 8.83, 6.484], [8.045, 3.649, 6.18], [2.457, 9.131, 12.198], [7.487, 0.763, 15.359], [3.29, 5.213, 6.142], [6.523, 7.351, 12.945], [5.122, 1.469, 14.556], [4.738, 6.678, 9.283], [6.685, 1.076, 13.994], [5.539, 4.03, 9.334], [6.682, 6.053, 15.963], [10.074, 4.663, 12.5], [1.117, 7.121, 7.193], [7.971, 7.007, 16.178], [1.428, 1.684, 5.598], [7.371, 4.934, 5.351], [9.78, 4.975, 8.445], [0.354, 0.75, 14.172], [6.162, 5.963, 5.84], [6.855, 2.518, 6.203], [9.676, 9.382, 6.746], [8.59, 4.231, 7.619], [10.389, 1.69, 6.167], [5.82, 7.908, 9.458], [3.717, 4.89, 7.672], [0.492, 8.458, 6.501], [7.434, 6.675, 11.783], [9.273, 5.086, 9.994], [5.828, 2.442, 9.653], [5.011, 2.977, 15.322], [3.541, 9.119, 23.677], [1.695, 2.344, 16.135], [3.687, 2.858, 16.293], [6.807, 2.745, 19.182], [1.792, 2.719, 23.246], [1.793, 7.968, 23.244], [10.221, 5.105, 14.527], [7.044, 6.678, 23.613], [3.501, 5.465, 20.053], [3.541, 5.304, 22.146], [5.292, 7.967, 23.245], [3.44, 0.258, 20.014], [0.943, 6.589, 14.931], [3.235, 9.037, 16.334], [7.156, 5.489, 19.994], [0.046, 0.054, 22.146], [9.112, 8.685, 19.034], [9.808, 10.051, 13.993], [0.04, 3.869, 23.67], [5.291, 9.434, 21.857], [1.734, 1.848, 19.559], [5.25, 1.56, 19.563], [5.3, 6.412, 19.523], [0.065, 9.817, 18.15], [7.152, 4.454, 17.399], [6.721, 7.879, 19.21], [0.043, 6.68, 23.613], [3.544, 1.429, 23.619], [1.793, 4.183, 21.855], [7.203, 9.6, 18.348], [3.4, 9.594, 18.224], [8.794, 9.438, 21.853], [1.794, 1.456, 21.665], [8.796, 6.709, 21.659], [8.792, 2.717, 23.239], [0.043, 9.121, 23.671], [8.728, 1.907, 19.462], [7.039, 3.868, 23.666], [5.289, 1.455, 21.659], [7.043, 1.428, 23.61], [8.649, 6.848, 19.552], [2.012, 6.76, 19.471], [5.292, 6.706, 21.661], [7.132, 0.298, 20.026], [5.29, 2.718, 23.24], [8.792, 4.186, 21.852], [8.798, 1.458, 21.657], [0.042, 5.303, 22.144], [1.795, 6.705, 21.661], [7.042, 0.051, 22.144], [10.473, 2.9, 19.897], [3.542, 3.87, 23.672], [5.29, 5.071, 18.067], [7.041, 5.303, 22.144], [3.542, 0.052, 22.15], [0.024, 5.89, 19.781], [3.908, 7.857, 19.116], [6.353, 3.03, 16.304], [1.549, 8.556, 18.691], [0.04, 8.963, 16.371], [1.795, 9.432, 21.853], [8.794, 7.97, 23.241], [5.316, 10.494, 18.115], [3.542, 6.678, 23.616], [0.043, 1.428, 23.616], [5.29, 4.184, 21.85], [2.089, 5.94, 17.722], [7.043, 9.119, 23.67], [3.668, 2.72, 19.32], [1.783, 0.617, 17.852], [1.1, 3.841, 15.144], [8.921, 6.981, 14.889], [8.771, 0.495, 17.864], [0.102, 0.383, 19.967], [1.55, 3.237, 17.942], [4.038, 0.116, 10.394], [3.411, 4.249, 17.994], [1.769, 7.522, 16.39], [0.013, 4.304, 18.473], [10.101, 0.496, 10.586], [5.594, 8.874, 12.329], [8.678, 4.298, 15.504], [6.314, 5.555, 14.014], [8.556, 6.216, 17.587], [7.563, 0.652, 11.455], [8.5, 2.385, 15.903], [8.863, 3.326, 17.903], [8.826, 9.944, 15.66], [1.93, 0.737, 14.724], [5.024, 4.201, 14.345], [2.209, 0.104, 11.334], [7.541, 2.155, 13.133], [10.448, 8.184, 14.312], [3.601, 10.22, 14.753], [7.949, 3.481, 11.786], [7.198, 5.132, 12.213]]}, "structure_after_r2SCAN": {"cell_angstrom": [10.5, 10.5, 29.0], "elements": "O O O O O O O O O Si O O Si Si O Si Si Si O O O O O O O Si O O O O O Si O O O O O O O O O O Si Si Si O Si O O O Si O O O Si Si O O Si Si Si O Si O Si Si O O Si O Si Si O Hf O O Hf Hf Hf O O Hf Hf O O O O Hf O O O O Hf Hf Hf Hf Hf O O O O Hf Hf O O O Hf O Hf O O O Hf Hf O O Hf O O Hf O Hf O O O Hf Hf O O O O O O Hf O O O O O O O O O O O O O Mg Mg Mg Mg O Mg O Mg O Mg Mg O Mg O O O O Mg Mg Mg O", "tags": "011011101101010001010010001001110010000111001101111111010001000001001111211122121221111211221111112221122222122211212222221212211111221222121111111111111111111111111111", "positions_angstrom": [[2.528, 2.356, 7.866], [2.608, 8.118, 11.06], [9.163, 6.99, 11.872], [9.384, 2.866, 5.593], [0.582, 1.606, 12.573], [10.22, 1.536, 15.173], [1.157, 9.498, 12.959], [5.701, 1.542, 8.251], [5.048, 1.789, 10.724], [1.506, 7.547, 10.03], [9.777, 0.232, 5.863], [1.016, 6.132, 10.685], [1.121, 2.605, 8.64], [1.102, 1.173, 11.13], [4.651, 5.591, 5.323], [5.046, 5.304, 8.478], [5.757, 1.38, 6.638], [9.605, 9.65, 9.905], [10.267, 6.33, 7.679], [6.495, 10.463, 12.938], [6.161, 8.542, 7.981], [0.676, 4.146, 8.483], [3.819, 9.402, 13.01], [8.3, 8.687, 6.311], [2.06, 7.514, 8.464], [2.782, 2.344, 6.247], [7.541, 8.837, 16.302], [6.246, 7.569, 5.538], [6.214, 5.723, 7.446], [0.184, 8.449, 10.146], [8.273, 9.627, 10.733], [10.057, 5.722, 11.242], [2.756, 3.814, 5.559], [6.211, 10.37, 6.164], [7.512, 2.389, 10.238], [10.495, 1.789, 7.798], [9.468, 9.701, 8.317], [2.093, 6.323, 6.154], [4.251, 1.66, 6.025], [5.18, 9.111, 10.334], [1.466, 2.425, 10.193], [7.105, 7.237, 10.174], [6.706, 8.83, 6.484], [8.045, 3.649, 6.18], [2.504, 9.337, 12.123], [7.392, 0.971, 15.31], [3.29, 5.213, 6.142], [6.561, 7.447, 12.816], [5.031, 1.612, 14.362], [4.766, 6.661, 9.326], [6.62, 1.214, 13.923], [5.579, 4.036, 9.312], [6.497, 6.355, 15.765], [9.973, 4.583, 12.381], [1.117, 7.121, 7.193], [7.819, 7.263, 15.953], [1.428, 1.684, 5.598], [7.371, 4.934, 5.351], [9.78, 4.975, 8.445], [0.432, 0.592, 13.892], [6.162, 5.963, 5.84], [6.855, 2.518, 6.203], [9.676, 9.382, 6.746], [8.59, 4.231, 7.619], [10.389, 1.69, 6.167], [5.817, 7.921, 9.444], [3.717, 4.89, 7.672], [0.492, 8.458, 6.501], [7.463, 6.764, 11.684], [9.225, 5.159, 9.955], [5.992, 2.492, 9.656], [4.839, 3.168, 15.02], [3.425, 9.478, 23.362], [1.5, 2.478, 15.923], [3.44, 3.113, 15.868], [6.743, 3.065, 18.873], [1.676, 3.078, 22.932], [1.676, 8.327, 22.93], [9.966, 5.364, 14.328], [6.928, 7.038, 23.299], [3.352, 5.773, 19.716], [3.425, 5.663, 21.832], [5.176, 8.326, 22.931], [3.342, 0.593, 19.71], [0.769, 6.892, 14.242], [3.105, 9.251, 16.114], [7.031, 5.801, 19.706], [-0.07, 0.413, 21.831], [8.991, 8.979, 18.786], [9.566, 10.173, 13.678], [-0.076, 4.228, 23.356], [5.175, 9.793, 21.543], [1.646, 2.188, 19.27], [5.173, 1.862, 19.237], [5.185, 6.697, 19.199], [-0.032, 10.092, 17.945], [7.008, 4.641, 17.083], [6.6, 8.168, 18.858], [-0.073, 7.039, 23.298], [3.427, 1.788, 23.305], [1.677, 4.542, 21.54], [7.096, 9.914, 18.041], [3.282, 9.852, 17.968], [8.678, 9.797, 21.539], [1.678, 1.816, 21.35], [8.679, 7.068, 21.344], [8.676, 3.076, 22.925], [-0.073, 9.48, 23.356], [8.678, 2.22, 19.154], [6.923, 4.227, 23.352], [5.173, 1.814, 21.344], [6.927, 1.787, 23.296], [8.529, 7.132, 19.246], [1.867, 7.066, 19.133], [5.176, 7.065, 21.347], [7.014, 0.615, 19.715], [5.174, 3.077, 22.926], [8.675, 4.545, 21.537], [8.682, 1.817, 21.343], [-0.074, 5.662, 21.83], [1.679, 7.064, 21.347], [6.926, 0.41, 21.83], [10.369, 3.262, 19.562], [3.426, 4.23, 23.358], [5.156, 5.337, 17.778], [6.925, 5.662, 21.83], [3.426, 0.412, 21.836], [-0.104, 6.182, 19.496], [3.794, 8.108, 18.759], [6.056, 3.235, 16.123], [1.46, 8.967, 18.669], [-0.016, 9.212, 16.195], [1.679, 9.791, 21.538], [8.677, 8.329, 22.927], [5.197, 10.777, 17.811], [3.426, 7.037, 23.302], [-0.074, 1.788, 23.302], [5.174, 4.543, 21.536], [1.748, 6.322, 17.352], [6.927, 9.478, 23.356], [3.612, 3.028, 19.02], [1.645, 0.949, 17.549], [0.572, 4.12, 15.323], [8.791, 7.175, 14.676], [8.716, 0.776, 17.603], [-0.023, 0.76, 19.689], [1.523, 3.534, 17.7], [4.246, 0.288, 10.068], [3.302, 4.529, 17.696], [1.497, 7.843, 15.849], [-0.045, 4.652, 18.052], [10.4, 0.497, 10.331], [5.562, 8.972, 12.316], [8.249, 4.518, 15.095], [6.391, 5.589, 13.882], [8.477, 6.444, 17.293], [7.615, 0.755, 11.507], [8.557, 2.593, 15.594], [8.802, 3.567, 17.501], [8.826, 10.164, 15.447], [1.955, 0.899, 14.581], [4.956, 4.327, 13.974], [2.462, 0.192, 11.088], [7.525, 2.251, 13.052], [10.057, 8.274, 13.425], [3.648, 10.475, 14.65], [8.076, 3.565, 11.75], [7.243, 5.22, 12.047]]}, "run_times": ["melt and quench of 2 cells with the learned potential PET-MAD, 64 runs (168 atoms): 2,048 to 5,435 s each on 4 vCPUs (AMD EPYC, Intel Xeon).", "r²SCAN relaxation, 128 runs (168 atoms): 111 to 1,016 s each on 16 vCPUs (AMD EPYC, Intel Xeon).", "HSE06 single point, 4 runs (168 atoms): 385 to 671 s each on 16 vCPUs (AMD EPYC, Intel Xeon)."]}